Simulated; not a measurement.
{"series": "Core levels after adsorption of chlorinating gases on hydroxylated wurtzite ZnO(0001), with 5.6 bridging OH per nm²", "what_changes": "the gas", "about": "These values are gathered from the members' own records, and the series may have further members that aren't given here. A pair of members is compared in the methods that have both. The methods disagree on it if two put it in opposite orders, each by more than any stated margin, and it's otherwise too close to tell if one is within that margin. Signs are counted likewise. A percentage is null where the mean size is within the margin. Agreement between methods doesn't show that they're right.", "quantities": [{"quantity": "Cl 2p3/2 binding energy from the clean face's vacuum level, in eV", "methods_and_checks": ["Plane-wave PAW DFT in VASP 6.6.1, as the difference of total energies with and without a core hole, corrected on a surface for the hole's periodic images. Each functional takes the same structure, which r²SCAN+rVV10 in our DFT code relaxed, mostly from a learned potential's proposal. Each element's binding energies are tied to one measured line, so the functionals' agreement on their size shows little, and it's their changes between members that test them. The runs have a frozen core, and on our test molecules r²SCAN's 2p shifts of Al, Si, P and S were on average 6 to 7% larger than all-electron PySCF's, by up to 0.6 eV, and some metals' were off by as large a share or more. A small shift whose initial- and final-state parts nearly cancel can be off by a larger one. A member with unlike atoms of an element gives the sort that its note names. Unless the quantity names an element, that atom can be of another element from one member to the next, as the one that binds comes first. Outside metals each face has its own zero, its vacuum level, so a change of binding energy between faces includes that of their potentials, and spectra wouldn't show it as it stands. Members can differ in their site and coverage, and their own records have the known errors."], "members": [{"member": "Cl2", "note": "2p3/2 of Cl in Cl2, bonded to Cl, and to O of the surface; its own record has a doubt; its sort is unchecked against measurements. Its energy was slow to settle, probably as electrons drifted into a level that the hole pulls down, so every functional's value may include some or all of that transfer. Its values, but for PBEsol's, are from a second start, which stops sooner, with less transfer of electrons, and where a transfer is real the first may be the better.", "HSE06": 203.92, "PBEsol": 203.5}, {"member": "BCl3", "note": "2p3/2 of Cl in BCl3, bonded to B, and to Zn of the surface; its own record has a doubt; its sort is unchecked against measurements", "r²SCAN": 201.7, "HSE06": 201.65, "PBEsol": 201.74}]}, {"quantity": "shift of the named atom's line from the free molecule's, in eV", "methods_and_checks": ["Plane-wave PAW DFT in VASP 6.6.1, as the difference of total energies with and without a core hole, corrected on a surface for the hole's periodic images. Each functional takes the same structure, which r²SCAN+rVV10 in our DFT code relaxed, mostly from a learned potential's proposal. Each element's binding energies are tied to one measured line, so the functionals' agreement on their size shows little, and it's their changes between members that test them. The runs have a frozen core, and on our test molecules r²SCAN's 2p shifts of Al, Si, P and S were on average 6 to 7% larger than all-electron PySCF's, by up to 0.6 eV, and some metals' were off by as large a share or more. A small shift whose initial- and final-state parts nearly cancel can be off by a larger one. A member with unlike atoms of an element gives the sort that its note names. Unless the quantity names an element, that atom can be of another element from one member to the next, as the one that binds comes first. Outside metals each face has its own zero, its vacuum level, so a change of binding energy between faces includes that of their potentials, and spectra wouldn't show it as it stands. Members can differ in their site and coverage, and their own records have the known errors."], "members": [{"member": "Cl2", "note": "2p3/2 of Cl in Cl2, bonded to Cl, and to O of the surface; counted from free Cl2's Cl bonded to Cl; its own record has a doubt; its sort is unchecked against measurements. Its energy was slow to settle, probably as electrons drifted into a level that the hole pulls down, so every functional's value may include some or all of that transfer. Its values, but for PBEsol's, are from a second start, which stops sooner, with less transfer of electrons, and where a transfer is real the first may be the better.", "r²SCAN": -4.34, "HSE06": -3.97, "PBEsol": -4.41}, {"member": "BCl3", "note": "1s of B in BCl3, bonded to 3 Cl, and to O of the surface; counted from free BCl3's B bonded to 3 Cl; its own record has a doubt; its sort is unchecked against measurements", "r²SCAN": -4.6, "HSE06": -4.65, "PBEsol": -4.56}], "agreement": {"margin": 0.1, "all methods": {"on_each_member's_sign": {"agree": 2, "disagree": 0}, "on_each_pair's_order": {"agree": 1, "disagree": 0}}, "HSE06 against r²SCAN": {"on_each_member's_sign": {"agree": 2, "disagree": 0}, "on_each_pair's_order": {"agree": 1, "disagree": 0}, "mean_difference": 0.16, "mean_absolute_difference_as_percent_of_the_mean_size": 4.7, "mean_absolute_difference_in_changes_between_members_as_percent_of_their_mean_size": 161.5}, "PBEsol against r²SCAN": {"on_each_member's_sign": {"agree": 2, "disagree": 0}, "on_each_pair's_order": {"agree": 1, "disagree": 0}, "mean_difference": -0.015, "mean_absolute_difference_as_percent_of_the_mean_size": 1.2, "mean_absolute_difference_in_changes_between_members_as_percent_of_their_mean_size": 42.3}}}, {"quantity": "shift from the substrate's own line, of a surface atom that the species has changed, in eV", "methods_and_checks": ["Plane-wave PAW DFT in VASP 6.6.1, as the difference of total energies with and without a core hole, corrected on a surface for the hole's periodic images. Each functional takes the same structure, which r²SCAN+rVV10 in our DFT code relaxed, mostly from a learned potential's proposal. Each element's binding energies are tied to one measured line, so the functionals' agreement on their size shows little, and it's their changes between members that test them. The runs have a frozen core, and on our test molecules r²SCAN's 2p shifts of Al, Si, P and S were on average 6 to 7% larger than all-electron PySCF's, by up to 0.6 eV, and some metals' were off by as large a share or more. A small shift whose initial- and final-state parts nearly cancel can be off by a larger one. A member with unlike atoms of an element gives the sort that its note names. Unless the quantity names an element, that atom can be of another element from one member to the next, as the one that binds comes first. Outside metals each face has its own zero, its vacuum level, so a change of binding energy between faces includes that of their potentials, and spectra wouldn't show it as it stands. Members can differ in their site and coverage, and their own records have the known errors."], "members": [{"member": "Cl2", "note": "1s of surface O bonded to H and Zn, and to Cl of the species; its own record has a doubt; its sort is unchecked against measurements. Its energy was slow to settle, probably as electrons drifted into a level that the hole pulls down, so every functional's value may include some or all of that transfer. Its values, but for PBEsol's, are from a second start, which stops sooner, with less transfer of electrons, and where a transfer is real the first may be the better. Its polar slab has a field that, by a PBEsol test of one ending, lowers the top's lines against the substrate's own by roughly 0.2 eV, which can be most of a shift.", "r²SCAN": 2.36, "HSE06": 2.5, "PBEsol": 2.08}, {"member": "BCl3", "note": "2p3/2 of surface Zn bonded to 4 O, and to Cl of the species; its own record has a doubt; its sort is unchecked against measurements. Its polar slab has a field that, by a PBEsol test of one ending, lowers the top's lines against the substrate's own by roughly 0.2 eV, which can be most of a shift.", "r²SCAN": 0.06, "HSE06": 0.08, "PBEsol": -0.04}], "agreement": {"margin": 0.1, "all methods": {"on_each_member's_sign": {"agree": 1, "disagree": 0, "too_close_to_tell": 1}, "on_each_pair's_order": {"agree": 1, "disagree": 0}}, "HSE06 against r²SCAN": {"on_each_member's_sign": {"agree": 1, "disagree": 0, "too_close_to_tell": 1}, "on_each_pair's_order": {"agree": 1, "disagree": 0}, "mean_difference": 0.08, "mean_absolute_difference_as_percent_of_the_mean_size": 6.6, "mean_absolute_difference_in_changes_between_members_as_percent_of_their_mean_size": 5.2}, "PBEsol against r²SCAN": {"on_each_member's_sign": {"agree": 1, "disagree": 0, "too_close_to_tell": 1}, "on_each_pair's_order": {"agree": 1, "disagree": 0}, "mean_difference": -0.19, "mean_absolute_difference_as_percent_of_the_mean_size": 15.7, "mean_absolute_difference_in_changes_between_members_as_percent_of_their_mean_size": 7.8}}}]}